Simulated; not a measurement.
{"formula": "Gd2CF2", "space_group": "P-3m1", "property": "phonon spectrum", "method": {"name": "harmonic phonons by finite displacements in r²SCAN", "program": "The DFT code for the forces and phonopy 4.13 for the dynamical matrices, with our own scripts for the force constants, their interpolation and the sums", "known_error": "In our tests of r²SCAN on magnetic insulators, mostly with a U, the highest optical frequency at Γ, without any longitudinal shift, was typically 1% from the measured one and at worst 35% (17 crystals), and the entropy, which lacks the spins' part, up to 22% too low (4). Those tests had phonopy's usual interpolation, and not this one, which hasn't been tested against measurement. It's least sure for the softest sound waves, which it can make too stiff or too soft, and so for the displacements, above all in layers, chains or molecules."}, "notes": ["The force constants are from frozen waves at 6 distinct wavevectors, on a superlattice that is at least 7 Å across.", "Its magnetic state has less symmetry than its space group, as has any distortion that comes with it, which can split modes, and where it makes two kinds of one named point, the softer is listed.", "The LO–TO splitting is from Born charges and ε∞ found by perturbation theory with PBEsol, on the crystal as relaxed in PBEsol, so the longitudinal modes and the highest frequency are less sure than the rest.", "The optical frequencies at Γ are without the shift of the longitudinal modes.", "On a superlattice under 10 Å across the displacements may be off by 5% or more, since it has few of the long waves on which they rest.", "The sums over the modes are given whether or not the crystal survives to each temperature, and leave out anharmonicity, thermal expansion and the spins' part.", "An instability between the calculated wavevectors could be missed, as could a weak one to a uniform strain.", "The Debye temperature is that of a Debye spectrum with the same mean frequency, and can lie far from the usual one, which rests on the sound waves.", "The remaining notes are on the crystal's structure and ground state.", "The gap in r²SCAN is typically 20 to 30% too narrow, by our tests.", "r²SCAN can choose the wrong magnetic order, or give one to a crystal that really has none."], "values": {"has_imaginary_modes": false, "highest_frequency_cm-1": 560, "optical_frequencies_at_gamma_cm-1": [99, 99, 191, 192, 194, 199, 312, 312, 327, 328, 340, 528], "highest_longitudinal_frequency_at_gamma_cm-1": 553, "frequencies_at_zone_boundary_cm-1": {"A": [56, 57, 86, 87, 94, 158, 237, 237, 246, 249, 334, 351, 352, 372, 560], "M": [87, 110, 111, 128, 140, 172, 190, 217, 225, 312, 323, 338, 349, 397, 533], "L": [97, 100, 110, 111, 146, 197, 216, 217, 221, 297, 321, 331, 333, 403, 532]}, "dispersion_cm-1": {"(ζ, 0, 0)": {"ζ = 0": [0, 0, 0, 99, 99, 191, 193, 199, 266, 312, 312, 328, 340, 514, 528], "ζ = 1/8*": [40, 42, 62, 101, 114, 185, 204, 206, 247, 306, 308, 329, 346, 509, 526], "ζ = 1/4*": [69, 73, 107, 108, 144, 169, 217, 218, 219, 302, 308, 325, 353, 465, 536], "ζ = 3/8*": [83, 96, 111, 130, 148, 171, 192, 219, 224, 312, 317, 328, 352, 419, 534], "ζ = 1/2": [87, 110, 111, 128, 140, 172, 190, 217, 225, 312, 323, 338, 349, 397, 533]}, "(ζ, ζ, 0)": {"ζ = 0": [0, 0, 0, 99, 99, 191, 192, 199, 266, 312, 312, 327, 340, 515, 528], "ζ = 1/6*": [69, 91, 100, 135, 140, 163, 213, 215, 222, 299, 316, 329, 353, 456, 528], "ζ = 1/4*": [86, 112, 118, 140, 146, 165, 200, 203, 220, 319, 324, 346, 364, 418, 495], "ζ = 1/3*": [96, 118, 118, 143, 143, 167, 194, 210, 210, 332, 332, 334, 394, 435, 438], "ζ = 1/2": [87, 110, 111, 128, 140, 172, 190, 217, 225, 312, 323, 338, 349, 397, 533]}, "(0, 0, ζ)": {"ζ = 0": [0, 0, 0, 99, 99, 191, 192, 194, 312, 312, 327, 329, 340, 355, 553], "ζ = 1/8*": [20, 20, 31, 97, 98, 188, 196, 198, 301, 301, 335, 336, 339, 358, 554], "ζ = 1/4*": [38, 38, 60, 94, 94, 178, 207, 208, 282, 283, 336, 343, 345, 364, 557], "ζ = 3/8*": [51, 51, 84, 89, 89, 165, 223, 224, 262, 264, 335, 349, 350, 370, 559], "ζ = 1/2": [56, 57, 86, 87, 94, 158, 237, 237, 246, 249, 334, 351, 352, 372, 560]}}, "density_of_states": {"bin_width_cm-1": 40, "percent_of_modes": [0, 4, 18, 12, 8, 18, 1, 11, 14, 2, 4, 2, 3, 4]}, "mean_frequency_cm-1": 241, "mean_frequency_by_element_cm-1": {"Gd": 127, "C": 414, "F": 270}, "debye_temperature_of_the_mean_frequency_K": 463, "widest_gap_cm-1": 0, "zero_point_energy_meV_per_atom": 44.9, "vibrational_free_energy_meV_per_atom": {"50 K": 45, "100 K": 42, "200 K": 28, "298 K": 5, "600 K": -106, "1000 K": -311}, "vibrational_entropy_J_per_K_mol_atoms": {"50 K": 2.1, "100 K": 7.6, "200 K": 18.4, "298 K": 26.6, "600 K": 42.8, "1000 K": 55.3}, "isochoric_heat_capacity_J_per_K_mol_atoms": {"50 K": 4.7, "100 K": 11.7, "200 K": 19.1, "298 K": 21.9, "600 K": 24.1, "1000 K": 24.6}, "isochoric_specific_heat_at_298_K_J_per_g_K": 0.3, "mean_on_site_force_constant_N_per_m": {"Gd": 172, "C": 128, "F": 87}, "rms_displacement_along_one_axis_at_298_K_Å": {"Gd": 0.066, "C": 0.079, "F": 0.089}, "rms_displacement_along_one_axis_at_0_K_Å": {"Gd": 0.031, "C": 0.061, "F": 0.06}, "rms_displacement_by_axis_at_298_K_Å": {"Gd": {"c": 0.065, "perpendicular to c": 0.067}, "C": {"c": 0.082, "perpendicular to c": 0.078}, "F": {"c": 0.087, "perpendicular to c": 0.089}}}, "structure": {"cell": {"a": 3.723, "c": 6.435}, "sites": [["Gd", "2d", "1/3", "2/3", 0.2146], ["C", "1a", 0, 0, 0], ["F", "2d", "1/3", "2/3", 0.6128]], "relaxed_in": "r²SCAN", "starting_structure": "a calculated one from the Materials Project"}, "ground_state": {"method": "r²SCAN", "program": "dft", "energy_above_hull_meV_per_atom": 0, "magnetic_order": "antiferromagnetic"}, "notes_on_the_results": {"notes": ["For the interpolation, each force constant, apart from the dipoles' part, which is summed by Ewald's method, is shared among its pair's periodic images, with weights that fall as the seventh power of their distance, and the shares are then adjusted to meet Born and Huang's conditions of rotational invariance and zero stress. That leaves the modes at the superlattice's own wavevectors as they were calculated.", "The zone's boundary is listed only where a wave doubles the cell. The softest mode there has 96% of its kinetic energy on Gd, and moves the atoms mostly perpendicular to c. Gd moves furthest.", "The spectrum has no gap wider than 6 cm⁻¹.", "The forces are those of its calculated antiferromagnetic order at 0 K.", "The dispersion's lines are in the reciprocal axes of the conventional cell, and run from Γ up to the wave that doubles the primitive cell. A point with * is interpolated, which is least sure for the lowest branches, and can make a real mode imaginary, or an imaginary one real. At ζ = 0 the longitudinal modes have their shift for that direction. On a superlattice under 10 Å across, a low mode with * can be off by half or more, as one was in our test of HfVGe. The moments make some equivalent directions unlike. Each line is only one of those, and its indices don't say which."]}, "run_times": {"this_property": ["r²SCAN single point, 49 runs (spin-polarised): from 10 s (10 atoms, 192 k-points) to 46 s (20 atoms, 96 k-points) on 16 vCPUs (AMD EPYC), summing to 21 min.", "PBEsol single point, 2 runs (10 atoms, spin-polarised): 5 s (54 k-points) and 14 s (224 k-points) on 4 vCPUs (Intel Xeon 6975P-C).", "PBEsol relaxation (10 atoms, 54 k-points, spin-polarised, 7 steps): 6 s on 16 vCPUs (AMD EPYC).", "PBEsol single point with band energies, 2 runs (10 atoms, 224 k-points, spin-polarised): 6 s (bands at 46 k-points) and 8 s (bands at 141 k-points) on 16 vCPUs (AMD EPYC).", "PBEsol single point with band energies (10 atoms, 224 k-points, bands at 9 k-points, spin-polarised): 19 s on 4 vCPUs (Intel Xeon Platinum 8488C).", "PBEsol DFPT permittivity and Born charges with their ground state (10 atoms, 168 k-points, 672-point k-mesh for the field's response in a reduced basis, 1,440-point k-mesh for the sum of the electric susceptibility, spin-polarised): 4.1 min on 16 vCPUs (AMD EPYC).", "phonopy, phonon spectrum and thermal properties from given force constants (5 atoms): 3 s on 4 vCPUs (AMD EPYC).", "phonopy, phonon spectrum and thermal properties from given force constants (5 atoms): 19 s on 1 vCPU (Intel Xeon).", "phonopy, phonon density of states from given force constants (5 atoms): 8 s on 1 vCPU (Intel Xeon).", "phonopy, phonon dispersion from given force constants (5 atoms): 1 s on 1 vCPU (Intel Xeon).", "Together these used 6.9 vCPU-hours."]}}